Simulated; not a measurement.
{"formula": "C10Cl8", "space_group": "P2_1/c", "property": "point defect", "of": {"defect": "Cl vacancy", "site": ["Cl", "4e", 0.2454, 0.5694, 0.2563]}, "method": {"name": "DD-RSH-CAM supercell at one k-point, with the atoms held where r²SCAN+rVV10 left them after a search in PBEsol, and corrected for its size", "program": "VASP 6.6.1, with our DFT code for the band gap and the permittivities, and pydefect 0.10.1 for the correction", "known_error": "Seven anion vacancies' levels were 0.2 eV from measured ones on average."}, "notes": ["The remaining notes are on the crystal's structure and ground state.", "In a crystal of molecules, the gap in r²SCAN+rVV10 was typically 35 to 45% narrower than by G₀W₀ in our tests."], "values": {"host_band_gap_eV": 4.1, "stable_charges": [0, -1], "transition_levels": [{"charges": "0/-1", "above_valence_band_eV": 3.13, "below_conduction_band_eV": 0.97}]}, "structure": {"cell": {"a": 9.655, "b": 7.086, "c": 19.317, "beta": 111.02}, "sites": [["C", "4e", 0.0334, 0.1245, 0.2373], ["C", "4e", 0.0578, 0.1752, 0.1162], ["C", "4e", 0.0946, 0.6797, 0.4181], ["C", "4e", 0.1075, 0.1294, 0.316], ["C", "4e", 0.1248, 0.1243, 0.1924], ["C", "4e", 0.1238, 0.6185, 0.3006], ["C", "4e", 0.1855, 0.6376, 0.3769], ["C", "4e", 0.2596, 0.1053, 0.3477], ["C", "4e", 0.277, 0.0723, 0.2267], ["C", "4e", 0.3433, 0.0636, 0.3029], ["Cl", "4e", 0.0176, 0.1822, 0.3759], ["Cl", "4e", 0.1608, 0.2435, 0.5662], ["Cl", "4e", 0.1757, 0.7356, 0.5099], ["Cl", "4e", 0.2454, 0.5694, 0.2563], ["Cl", "4e", 0.3487, 0.1178, 0.4417], ["Cl", "4e", 0.3726, 0.6151, 0.4226], ["Cl", "4e", 0.3777, -0.0074, 0.1754], ["Cl", "4e", 0.4748, 0.4986, 0.156]], "relaxed_in": "r²SCAN+rVV10", "starting_structure": "a measured one from the Crystallography Open Database"}, "ground_state": {"method": "r²SCAN+rVV10", "program": "our DFT code", "energy_above_hull_meV_per_atom": 128, "magnetic_order": "none"}, "notes_on_the_results": {"notes": ["Charges from +3 to −1 were calculated, in a supercell of 144 atoms whose images lie 12.0 Å apart. There, at one mean-value k-point, away from Γ, VASP relaxed eleven defect structures with PBEsol, and then, with r²SCAN+rVV10, the best at each charge that the defect held. A relaxation stops, often at its first step in the second functional, once it is predicted to gain under 4 meV more in the first or 8 meV in the second, and that gain is counted. One that runs out of steps may have up to 50 meV left. The size correction (after Kumagai and Oba) uses a static permittivity of 2.4 to 4.3 by axis. Of three sites it is on the one that is lowest at a charge of +1, by 0.06 and 0.21 eV in PBEsol. Its other charges were started only there, and on another site its levels may differ. Of the eight sites that Cl has, only three were calculated.", "VASP then ran DD-RSH-CAM on three of the defect's structures and on the perfect cell, with the atoms held. Those are the states that were stable in r²SCAN or might become so, and the hybrid hasn't tested any other charge. The valence-band top is the perfect cell's highest level, moved by r²SCAN's step from its k-point to the true top, and the gap of 4.1 eV is DD-RSH-CAM's by our DFT code. DD-RSH-CAM's share of exact exchange falls from 100% at short range to 29% at long range, which is the inverse of the crystal's electronic permittivity, and is half way between at 0.4 Å.", "As the Fermi level rises through the gap, the defect's charge goes from 0 to −1. (0/−1) lies 3.13 eV above the valence-band top and 0.97 eV below the conduction-band bottom. No positive state was found to be stable in the gap.", "Counting from the valence-band top, the study from r²SCAN+rVV10's energies, in HSE06's gap of 2.9 eV, has (0/−1) at 2.22 eV. That puts (0/−1) 0.69 eV below HSE06's conduction-band bottom.", "At a charge of 0, with one unpaired electron and 59% of the atoms' spin on one C, its nearest C (at first 1.72 Å away) moves about 0.05 Å outwards. At a charge of −1, its nearest C (at first 1.72 Å away) moves about 0.05 Å inwards."]}, "run_times": {"this_property": ["Our DFT code, r²SCAN DFPT permittivity and Born charges with their ground state (72 atoms, 12 k-points, further k-points of its own for the field's response): 1.8 min on 16 vCPUs (Intel Xeon).", "Our DFT code, RPA@r²SCAN dielectric matrix at one q-point with its ground state (72 atoms, 2 k-points, 5,146 empty bands, 100 eV screening cutoff): 15 min on 16 vCPUs (Intel Xeon).", "Our DFT code, DD-RSH-CAM single point (72 atoms, 4 k-points): 4.0 min on 32 vCPUs (Intel Xeon).", "Our DFT code, DD-RSH-CAM's screened stand-in single point with band energies (72 atoms, 4 k-points, bands at 3 k-points): 8.7 min on 32 vCPUs (Intel Xeon).", "Our DFT code, r²SCAN single point, 2 runs (72 atoms): 8 s (8 k-points) and 27 s (36 k-points) on 16 vCPUs (Intel Xeon).", "Our DFT code, r²SCAN single point with band energies, 4 runs (72 atoms): from 30 s (18 k-points, bands at 4 k-points) to 74 s (8 k-points, bands at 38 k-points) on 16 vCPUs, summing to 3.6 min.", "Our DFT code, HSE06 single point with band energies (72 atoms, 4 k-points, bands at 3 k-points): 4.3 min on 32 vCPUs (Intel Xeon).", "Our DFT code, r²SCAN DFPT Γ-point phonons, permittivity and Born charges with their ground state (72 atoms, 12 k-points, further k-points of its own for the field's response): 8.0 min on 16 vCPUs (Intel Xeon).", "pydefect, finite-size charge corrections, 12 runs: 2 to 4 s each on 4 vCPUs, summing to 34 s.", "Its runs, timed or not, include those on the perfect crystal, and the semilocal search for the defect's structures."]}}